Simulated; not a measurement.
{"material": "amorphous SiO₂/largely crystalline HfO₂ with an oxide layer of 50% Ba and 50% Ga", "family": "dipole layers between amorphous silica and largely crystalline hafnia", "design": {"dopant": "Ga", "codopant": "Ba", "share": 50}, "added_cations_1e14_per_cm2": {"Ba": 3.63, "Ga": 3.63}, "method": "Learned potentials made this structure. NEP89 quenched the two films, and PET-MAD relaxed them, and then, with every mass set to 25 u, melted the middle of the stack at 5000 K, held it at 3200 K for 4.5 ps, cooled it to 1400 K in 9 ps and then to 100 K, and relaxed it. r²SCAN at 500 eV (PAW, Γ point, dipole correction) then relaxed it for up to 12 steps, towards 0.12 eV/Å. Atoms tagged 0 stayed where the potentials put them, and those tagged 2 moved as one body. The undoped stacks' and crystalline oxides' values were calculated beforehand in the DFT code, with the same PAW files. A threshold shift is the vacuum step of a blank, which is the same stack with a layer of HfO₂, less this stack's.", "check_against_measurements": "This method missed its check: for six elements, differences between mean shifts were 0.32 V off, where 0.25 was allowed and predicting no change gives 0.44. That supports a large change's direction, and not its size. The other quantities are unchecked. No measured shift was compared for Ba. No measured shift was compared for Ga.", "limits": "There is no silicon channel, gate metal or fixed charge, and the layer was put at the interface by hand. The potentials have no explicit long-range electrostatics. PET-MAD's energies favour large dipoles more than r²SCAN's do, so it probably exaggerates differences between layers. The slab's free faces can set its gap. The melt's height is fixed by an assumed volume for each oxide, which the added thickness mostly repeats.", "note": "This is one small glass. Its step scatters from glass to glass by 0.6 to 1.2 V, depending on the layer, so only the mean of many is a prediction. A state's shares are as the DFT code divides it among the atoms, and another division would give other shares.", "zero_of_the_shifts": "The blank only adds HfO₂ to HfO₂, which should shift nothing, yet its vacuum step lies 0.26 ± 0.05 V from that of the stack with no layer, for an unknown cause. So the zero of these shifts is unsure by about that much, and those from the blank were mostly more negative than the measured ones.", "threshold_shift_of_all_cells_V": {"mean": -0.695, "standard_error": 0.082, "cells": 128, "mean_from_the_stack_with_no_layer": -0.43}, "r2SCAN": {"vacuum_step_hafnia_less_silica_eV": -0.852, "slab_gap_eV": 4.193, "highest_filled_state_shares": {"O": 0.96, "Si": 0.0, "Hf": 0.04, "Ba": 0.0, "Ga": 0.0}, "lowest_empty_state_shares": {"O": 0.54, "Si": 0.02, "Hf": 0.25, "Ba": 0.08, "Ga": 0.11}, "threshold_shift_V": -0.988, "largest_force_left_eV_per_angstrom": 0.048, "dopants": {"Ba": {"effective_coordination_number": 5.92, "oxygen_bond_angstrom": 2.752, "share_of_its_oxygens_on_Si": 0.43, "share_of_its_oxygens_on_Hf": 0.65}, "Ga": {"effective_coordination_number": 4.14, "oxygen_bond_angstrom": 1.885, "share_of_its_oxygens_on_Si": 0.31, "share_of_its_oxygens_on_Hf": 0.69}}, "Si_O_Si_bridges": 42, "oxygens_on_one_Si": 12, "O_O_bonds": 0}, "structure_from_the_learned_potentials": {"cell_angstrom": [10.5, 10.5, 29.0], "elements": "O Si O Si O O Si Si O Si O Si O O O O Si O O O O Si Si O O O Si O O O O O Si O O O O Si O O O O Si O O Si Si Si O O O Si O O Si O O O O O O Si Si O O O O O Si Si Si Si O Hf O O Hf O O O Hf Hf O O O Hf O Hf O Hf O O Hf O O O O Hf O O O O O Hf Hf O O Hf Hf O O Hf Hf O Hf O O Hf O O O O O O O O Hf O Hf O Hf O O O O O O Hf O O O Hf Hf Hf O Ba O O Ga Ba O O Ga O O Ba O Ga Ba O Ga O", "tags": "001110000111110001010111100110010101011101101011111100110110000000000011112222222112121111212222121111112121222222222121111222211122121211112111111111111111111111", "positions_angstrom": [[10.264, 2.8, 5.384], [2.263, 7.018, 6.929], [2.551, 7.293, 13.168], [3.842, 0.978, 16.783], [3.8, 7.856, 10.948], [3.798, 2.827, 8.174], [10.419, 5.594, 7.424], [8.931, 3.667, 5.893], [3.517, 6.931, 5.926], [3.832, 8.23, 12.574], [8.02, 9.038, 12.536], [4.336, 2.413, 9.625], [7.871, 4.025, 11.361], [3.958, 0.813, 9.918], [2.628, 7.058, 8.509], [5.298, 7.05, 7.75], [6.586, 6.3, 8.342], [5.805, 2.226, 14.864], [7.691, 7.498, 8.407], [8.906, 6.477, 10.508], [1.378, 5.684, 6.746], [0.534, 1.496, 12.232], [7.092, 10.313, 12.124], [9.114, 2.333, 9.789], [0.302, 0.31, 11.093], [4.754, 1.205, 6.232], [3.985, 2.627, 6.569], [6.206, 9.969, 10.79], [1.707, 2.432, 11.679], [5.816, 10.239, 8.203], [1.142, 0.468, 6.015], [3.513, 9.742, 13.034], [9.658, 3.0, 8.455], [6.203, 10.498, 13.441], [2.437, 2.69, 6.021], [0.389, 5.974, 13.368], [10.167, 6.987, 8.201], [7.624, 5.638, 11.11], [5.957, 2.023, 9.637], [4.681, 10.368, 15.946], [7.506, 3.908, 5.107], [1.399, 8.54, 10.51], [5.549, 0.398, 9.658], [3.308, 9.922, 7.325], [9.777, 2.565, 12.334], [5.055, 7.336, 6.162], [0.438, 9.68, 9.9], [9.058, 7.511, 9.259], [6.5, 5.755, 9.9], [7.748, 1.249, 11.754], [9.457, 9.008, 9.737], [1.759, 5.946, 12.547], [1.452, 8.335, 6.421], [1.031, 9.946, 8.421], [2.467, 7.37, 10.117], [3.825, 3.528, 10.662], [5.306, 8.948, 5.939], [1.828, 6.087, 10.913], [5.129, 7.664, 13.338], [5.923, 6.235, 5.297], [10.247, 4.506, 8.607], [1.723, 9.815, 7.0], [6.281, 4.722, 5.868], [6.855, 5.044, 7.358], [4.933, 3.802, 5.94], [8.547, 2.899, 7.276], [9.44, 5.187, 6.203], [0.447, 2.175, 7.87], [0.943, 2.064, 6.3], [4.836, 10.209, 6.897], [3.046, 3.247, 12.07], [8.535, 2.562, 11.272], [0.34, 2.828, 16.276], [0.422, 9.079, 18.079], [0.634, 6.262, 23.83], [0.629, 8.704, 23.891], [9.384, 2.316, 23.468], [2.38, 6.311, 21.871], [4.13, 6.261, 23.828], [2.381, 1.063, 21.887], [2.38, 7.557, 23.46], [3.849, 3.835, 18.524], [4.262, 2.322, 19.975], [9.38, 9.036, 22.078], [9.286, 4.91, 18.032], [5.883, 2.316, 23.469], [4.085, 10.238, 20.244], [5.907, 1.033, 19.787], [7.301, 7.018, 18.493], [2.24, 6.629, 19.685], [5.878, 6.315, 21.87], [0.655, 0.865, 13.718], [0.633, 4.898, 22.353], [2.381, 3.781, 22.072], [7.632, 8.704, 23.893], [0.631, 3.46, 23.887], [7.571, 10.367, 20.367], [9.381, 7.559, 23.461], [9.886, 7.502, 17.672], [0.659, 9.982, 16.17], [4.364, 7.512, 19.726], [6.803, 5.39, 15.705], [7.501, 2.248, 19.528], [9.435, 6.448, 19.421], [4.131, 10.15, 22.369], [0.747, 0.065, 20.042], [9.384, 6.311, 21.874], [0.549, 3.797, 18.098], [7.632, 10.152, 22.371], [5.883, 3.786, 22.074], [7.632, 1.018, 23.846], [2.382, 2.313, 23.469], [0.631, 10.15, 22.37], [9.385, 3.782, 22.07], [7.634, 4.898, 22.35], [0.634, 1.016, 23.846], [4.129, 8.702, 23.889], [9.224, 0.947, 19.768], [4.132, 1.016, 23.844], [5.894, 10.189, 18.328], [4.019, 5.096, 20.159], [2.176, 2.63, 18.561], [0.565, 5.214, 20.076], [5.882, 9.04, 22.082], [7.635, 3.46, 23.884], [5.882, 1.067, 21.887], [5.88, 7.558, 23.46], [5.13, 7.643, 16.983], [4.345, 8.914, 18.321], [2.391, 8.084, 18.09], [4.131, 4.897, 22.352], [2.38, 9.036, 22.078], [7.743, 5.173, 20.226], [9.382, 1.062, 21.888], [2.202, 5.247, 18.152], [7.629, 6.263, 23.824], [10.092, 2.638, 19.281], [2.583, 1.089, 19.816], [9.326, 10.32, 18.17], [4.067, 4.392, 16.564], [4.13, 3.459, 23.885], [5.904, 3.639, 16.189], [4.489, 0.789, 14.043], [5.92, 6.115, 19.705], [2.865, 1.504, 15.579], [9.082, 4.421, 14.651], [2.671, 4.622, 12.864], [5.93, 4.482, 18.437], [6.947, 7.722, 13.506], [3.186, 6.529, 15.802], [7.388, 6.159, 12.612], [7.648, 8.01, 15.207], [7.81, 3.801, 18.581], [7.658, 2.945, 16.899], [0.532, 7.76, 19.872], [7.379, 0.242, 16.283], [3.951, 2.301, 12.942], [6.866, 7.017, 16.619], [10.431, 8.69, 13.809], [4.801, 2.108, 17.469], [1.006, 1.218, 15.59], [3.024, 0.167, 17.952]]}, "structure_after_r2SCAN": {"cell_angstrom": [10.5, 10.5, 29.0], "elements": "O Si O Si O O Si Si O Si O Si O O O O Si O O O O Si Si O O O Si O O O O O Si O O O O Si O O O O Si O O Si Si Si O O O Si O O Si O O O O O O Si Si O O O O O Si Si Si Si O Hf O O Hf O O O Hf Hf O O O Hf O Hf O Hf O O Hf O O O O Hf O O O O O Hf Hf O O Hf Hf O O Hf Hf O Hf O O Hf O O O O O O O O Hf O Hf O Hf O O O O O O Hf O O O Hf Hf Hf O Ba O O Ga Ba O O Ga O O Ba O Ga Ba O Ga O", "tags": "001110000111110001010111100110010101011101101011111100110110000000000011112222222112121111212222121111112121222222222121111222211122121211112111111111111111111111", "positions_angstrom": [[10.264, 2.8, 5.384], [2.263, 7.018, 6.929], [2.608, 7.204, 13.048], [4.035, 0.559, 16.505], [3.851, 7.75, 10.835], [3.798, 2.827, 8.174], [10.419, 5.594, 7.424], [8.931, 3.667, 5.893], [3.517, 6.931, 5.926], [3.894, 8.12, 12.449], [8.196, 8.96, 12.406], [4.423, 2.439, 9.599], [7.899, 3.974, 11.335], [4.066, 0.848, 9.961], [2.628, 7.058, 8.509], [5.298, 7.05, 7.75], [6.586, 6.3, 8.342], [5.987, 1.953, 14.528], [7.691, 7.498, 8.407], [8.932, 6.406, 10.459], [1.378, 5.684, 6.746], [0.627, 1.484, 12.108], [7.245, 10.218, 12.018], [9.127, 2.296, 9.772], [0.329, 0.307, 10.998], [4.754, 1.205, 6.232], [3.985, 2.627, 6.569], [6.391, 9.961, 10.654], [1.761, 2.446, 11.508], [5.816, 10.239, 8.203], [1.142, 0.468, 6.015], [3.542, 9.646, 12.784], [9.658, 3.0, 8.455], [6.262, 10.19, 13.27], [2.437, 2.69, 6.021], [0.458, 5.884, 13.29], [10.167, 6.987, 8.201], [7.646, 5.578, 11.069], [6.043, 2.055, 9.558], [4.828, 10.015, 15.571], [7.506, 3.908, 5.107], [1.4, 8.487, 10.515], [5.639, 0.432, 9.635], [3.308, 9.922, 7.325], [9.871, 2.543, 12.284], [5.055, 7.336, 6.162], [0.45, 9.633, 9.879], [9.056, 7.487, 9.257], [6.509, 5.715, 9.876], [7.82, 1.222, 11.803], [9.467, 8.976, 9.736], [1.808, 5.858, 12.457], [1.452, 8.335, 6.421], [1.031, 9.946, 8.421], [2.469, 7.318, 10.094], [3.945, 3.568, 10.631], [5.306, 8.948, 5.939], [1.838, 6.002, 10.832], [5.175, 7.552, 13.216], [5.923, 6.235, 5.297], [10.247, 4.506, 8.607], [1.723, 9.815, 7.0], [6.281, 4.722, 5.868], [6.855, 5.044, 7.358], [4.933, 3.802, 5.94], [8.547, 2.899, 7.276], [9.44, 5.187, 6.203], [0.447, 2.175, 7.87], [0.943, 2.064, 6.3], [4.836, 10.209, 6.897], [3.11, 3.205, 11.982], [8.589, 2.531, 11.27], [0.514, 2.565, 16.017], [0.551, 8.674, 17.737], [0.746, 5.72, 23.44], [0.741, 8.162, 23.502], [9.496, 1.774, 23.079], [2.492, 5.77, 21.481], [4.242, 5.719, 23.438], [2.493, 0.522, 21.497], [2.492, 7.016, 23.07], [3.99, 3.359, 18.179], [4.371, 1.825, 19.639], [9.492, 8.494, 21.688], [9.436, 4.504, 17.663], [5.995, 1.774, 23.079], [4.194, 9.737, 19.872], [6.019, 0.543, 19.396], [7.474, 6.622, 18.241], [2.353, 6.174, 19.347], [5.99, 5.774, 21.48], [0.816, 0.775, 13.536], [0.745, 4.357, 21.963], [2.493, 3.24, 21.682], [7.744, 8.162, 23.503], [0.744, 2.919, 23.498], [7.678, 9.863, 19.972], [9.493, 7.018, 23.072], [10.034, 7.079, 17.286], [0.854, 9.703, 15.892], [4.442, 7.031, 19.442], [6.946, 5.107, 15.449], [7.609, 1.738, 19.102], [9.527, 6.034, 19.032], [4.243, 9.609, 21.979], [0.858, -0.447, 19.617], [9.496, 5.77, 21.484], [0.695, 3.407, 17.888], [7.744, 9.61, 21.982], [5.995, 3.245, 21.684], [7.744, 0.477, 23.456], [2.494, 1.772, 23.08], [0.743, 9.609, 21.98], [9.497, 3.24, 21.68], [7.747, 4.356, 21.961], [0.747, 0.475, 23.456], [4.241, 8.16, 23.5], [9.324, 0.461, 19.388], [4.244, 0.474, 23.455], [5.988, 9.702, 17.942], [4.166, 4.601, 19.802], [2.297, 2.176, 18.233], [0.688, 4.73, 19.708], [5.994, 8.498, 21.692], [7.747, 2.919, 23.494], [5.994, 0.526, 21.497], [5.992, 7.016, 23.07], [5.22, 7.122, 16.778], [4.424, 8.451, 18.047], [2.5, 7.649, 17.751], [4.243, 4.356, 21.963], [2.492, 8.495, 21.688], [7.859, 4.643, 19.836], [9.494, 0.521, 21.498], [2.366, 4.811, 17.825], [7.742, 5.722, 23.434], [10.178, 2.178, 18.959], [2.698, 0.623, 19.454], [9.42, 9.862, 17.78], [4.206, 3.925, 16.234], [4.243, 2.917, 23.496], [6.088, 3.334, 15.874], [4.567, 0.618, 13.799], [6.024, 5.659, 19.35], [3.049, 1.215, 15.372], [9.316, 4.301, 14.67], [2.738, 4.558, 12.817], [6.061, 4.044, 18.079], [6.997, 7.704, 13.371], [3.276, 6.058, 15.522], [7.405, 6.126, 12.538], [7.698, 7.848, 15.067], [7.971, 3.355, 18.268], [7.849, 2.614, 16.544], [0.632, 7.287, 19.517], [7.503, -0.043, 15.939], [3.96, 2.206, 12.834], [6.992, 6.72, 16.373], [10.632, 8.588, 13.541], [5.036, 1.657, 17.189], [1.191, 0.968, 15.39], [3.177, -0.271, 17.616]]}, "run_times": ["melt and quench of 2 cells with the learned potential PET-MAD, 64 runs (162 atoms): 2,363 to 5,085 s each on 4 vCPUs (AMD EPYC, Intel Xeon).", "r²SCAN relaxation, 128 runs (162 atoms): 105 to 721 s each on 16 vCPUs (AMD EPYC, Intel Xeon).", "HSE06 single point, 4 runs (162 atoms): 420 to 1,134 s each on 16 vCPUs (AMD EPYC, Intel Xeon)."]}